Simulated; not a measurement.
{"formula": "Sr2CuPuS5", "space_group": "Cmc2_1", "property": "relaxed structure and formation energy", "method": {"name": "r²SCAN", "program": "dft", "known_error": "On compounds of Pa to Cm in our tests, with or without rVV10, it missed over 50 measured formation enthalpies by 0.07 to 0.08 eV per atom and 147 volumes by 2.2% on average."}, "notes": ["A learned potential took the relaxation's first steps, and DFT finished it. No distortion of lower symmetry was looked for, except any that an order of spins or orbitals brings, so the crystal may be unstable against one.", "The values with spin–orbit coupling rest on a further run, with no atom moved and the spins started along c. All the others leave it out. With Pa to Cm we haven't tested the coupling's effect on the formation energy against measurement, and it can differ much between functionals and between programs.", "The hull is built from a list of measured and predicted phases of these elements, in the same method. Most of those were relaxed by a learned potential and then loosely by DFT, which in a few left the potential's cell as it was.", "In our tests the cohesive energies of 22 transition metals missed by 0.4 eV per atom on average, and a compound carries its elements' errors in proportion.", "In our tests the cohesive energies of Th to Cm missed by up to 1 eV per atom.", "The density takes Pu's mass number as 244.", "A label such as Sr1 counts that element's sites, in the structure's order.", "Our list of phases has no other structure of this formula, so none was compared.", "A partly filled 5f shell has several states in r²SCAN, and a calculation can end in one that is up to 0.1 eV per atom above the lowest, with another gap and another ranking of the magnetic orders.", "The moments on plutonium are the spins alone, without the orbital moment, which opposes the spin and is usually as large or larger. The real moments on plutonium, and their order, may be quite different, or they may vanish.", "Plutonium has no stable isotope, so this crystal is radioactive.", "Its band edges weren't searched for again with spin–orbit coupling, so its gap with that may be too wide. Its two gaps alone don't show whether spin–orbit coupling has inverted the bands.", "r²SCAN can choose the wrong magnetic order, or give one to a crystal that really has none."], "caution": "Some of these results are doubtful; see the notes after them.", "structure": {"cell": {"a": 4.029, "b": 17.196, "c": 12.215}, "sites": [["Sr", "4a", 0, 0.1143, 0], ["Sr", "4a", 0, 0.1194, 0.3553], ["Cu", "4a", 0, 0.4415, 0.2592], ["Pu", "4a", 0, 0.1969, 0.67], ["S", "4a", 0, 0.0397, 0.679], ["S", "4a", 0, 0.3002, 0.0221], ["S", "4a", 0, 0.307, 0.3195], ["S", "4a", 0, 0.3495, 0.676], ["S", "4a", 0, 0.4981, 0.9217]], "relaxed_in": "r²SCAN", "before_relaxation": {"source": "a calculated one from the Alexandria database", "space_group": "Cmc2_1", "cell": {"a": 4.005, "b": 17.253, "c": 12.295}, "sites": [["Sr", "4a", 0, 0.1128, 0], ["Sr", "4a", 0, 0.117, 0.3607], ["Cu", "4a", 0, 0.4349, 0.2616], ["Pu", "4a", 0, 0.2003, 0.6704], ["S", "4a", 0, 0.0504, 0.6697], ["S", "4a", 0, 0.2964, 0.025], ["S", "4a", 0, 0.3038, 0.3169], ["S", "4a", 0, 0.3519, 0.6786], ["S", "4a", 0, 0.4997, 0.9216]]}}, "values": {"formation_energy_eV_per_atom": -1.732, "energy_above_hull_meV_per_atom": 49, "cohesive_energy_eV_per_atom": 4.56, "band_gap_eV": 0.09, "gap_is_direct": false, "least_direct_gap_eV": 0.14, "density_g_per_cm3": 5.05, "volume_Å3_per_atom": 23.51, "magnetic_order": "antiferromagnetic", "kind_of_order_is_decided_in_this_method": true, "net_moment_μB_per_formula_unit": 0.0, "formation_energy_with_spin_orbit_eV_per_atom": -1.742, "band_gap_with_spin_orbit_eV": 0.05, "dimensions_of_bonding": 3, "is_polar": true, "nearest_neighbours_Å": {"Cu–S": 2.24, "Pu–S": 2.62, "Sr–S": 2.97}, "neighbours": {"Sr1 and Sr2": "8 S at 2.97 to 3.48 Å", "Cu": "4 S (1 at 2.24, 2 at 2.26 and 1 at 2.43 Å) [CuS₄ tetrahedron, angles 100 to 126°]", "Pu": "6 S (1 at 2.62, 3 at 2.71 and 2 at 2.72 Å) [PuS₆ octahedron, angles 84 to 96°]", "S1": "2 Cu at 2.26 Å (126° apart), 1 Pu at 2.71 Å and 2 Sr at 3.43 and 3.48 Å", "S2": "2 Pu at 2.71 Å (96° apart) and 3 Sr (2 at 3.18 and 1 at 3.21 Å)", "S3": "1 Cu at 2.43 Å, 2 Pu at 2.72 Å and 3 Sr (1 at 3.26 and 2 at 3.28 Å)", "S4": "1 Pu at 2.62 Å and 4 Sr (2 at 3.01 and 2 at 3.02 Å)", "S5": "1 Cu at 2.24 Å and 4 Sr (2 at 2.97 and 2 at 2.99 Å)"}, "shortest_distances_of_other_pairs_Å": {"Cu–Pu": 3.3, "Sr–Cu": 3.69}, "lowest_mixture_of_other_formulas": [{"formula": "Sr2Cu2PuS5", "space_group": "C2/m", "share_of_atoms": 0.556, "formation_energy_eV_per_atom": -1.662, "structure_is_by_analogy": true}, {"formula": "PuS3", "space_group": "P2_1/m", "share_of_atoms": 0.222, "formation_energy_eV_per_atom": -1.395, "structure_is_by_analogy": true}, {"formula": "SrS", "space_group": "Fm-3m", "share_of_atoms": 0.222, "formation_energy_eV_per_atom": -2.464, "structure_is_from": "the Materials Project"}], "energy_above_that_mixture_meV_per_atom": 49}, "notes_on_the_results": {"notes": ["Through its 8 S, Sr1 shares faces with 3 Sr, edges with 3 Sr, 2 Cu and 3 Pu, and corners with 4 Sr, 2 Cu and 3 Pu. Through its 8 S, Sr2 shares faces with 3 Sr, edges with 3 Sr, 2 Cu and 3 Pu, and corners with 4 Sr, 1 Cu and 3 Pu. Through its 4 S, Cu shares edges with 4 Sr and 2 Pu, and corners with 3 Sr and 2 Cu (Cu–S–Cu 126°). Through its 6 S, Pu shares edges with 6 Sr, 2 Cu and 2 Pu, and corners with 6 Sr.", "The formation energy is relative to fcc Sr (ferromagnetic in r²SCAN, unlike the real metal; the moments lower that metal by about 8 meV per Sr atom), fcc Cu, distorted δ-Pu (not its usual form, antiferromagnetic in r²SCAN, unlike the real metal) and orthorhombic S₈.", "In its magnetic order, a distortion shifts atoms by up to 0.05 Å, which is averaged out in the structure that is given.", "Its gap is called direct or indirect in the zone of the magnetic cell, which is twice as large as the crystal's primitive cell and folds its bands. r²SCAN puts the filled 5f levels of plutonium too high and the empty ones too low, so the real gap may be much wider than r²SCAN's."]}, "run_times": {"relaxation_and_ground_state": ["The learned potential PET-OMat, first guess at the structure, which DFT may not use (18 atoms): 11 s on 4 vCPUs (AMD EPYC).", "r²SCAN single point (18 atoms, 24 k-points, spin-polarised): 4.7 min on 4 vCPUs (Intel Xeon).", "r²SCAN single point, 14 runs (spin-polarised): from 2.7 min (18 atoms, 80 k-points, light settings) to 40 min (72 atoms, 40 k-points, light settings) on 16 vCPUs (Intel Xeon), summing to 2.6 h.", "r²SCAN single point, 2 runs (36 atoms, 108 k-points, spin-polarised): 31 to 47 min each on 32 vCPUs (Intel Xeon).", "r²SCAN relaxation, 2 runs (spin-polarised): 13 min (18 atoms, 120 k-points, 9 steps) and 23 min (36 atoms, 48 k-points, 7 steps) on 16 vCPUs (Intel Xeon).", "r²SCAN relaxation, 2 runs (36 atoms, 48 k-points, spin-polarised): 44 min (5 steps) and 2.0 h (7 steps) on 32 vCPUs (Intel Xeon).", "r²SCAN relaxation, with its SCF unconverged, 2 runs (36 atoms, 48 k-points, spin-polarised): 28 to 32 min each on 16 vCPUs (Intel Xeon).", "r²SCAN single point, with its SCF unconverged (36 atoms, 108 k-points, spin-polarised): 47 min on 16 vCPUs (Intel Xeon).", "r²SCAN single point with band energies, 3 runs (36 atoms, spin-polarised): from 2.3 min (12 k-points, bands at 13 k-points) to 34 min (96 k-points, bands at 88 k-points) on 16 vCPUs, summing to 56 min.", "r²SCAN+SOC single point with band energies, 2 runs (36 atoms, 12 k-points, bands at 13 k-points): 38 min to 3.0 h each on 16 vCPUs (Intel Xeon).", "Together these used 282 vCPU-hours."]}}